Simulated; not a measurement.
{"formula": "C18H18N8NiO2", "space_group": "P-1", "property": "band gap", "method": {"name": "HSE06, without phonons or spin–orbit coupling", "program": "dft", "known_error": "In our tests on 44 magnetic insulators of 3d metals, HSE06 missed the measured gap, mostly an edge of absorption, by 0.7 eV on average, and was usually too wide."}, "notes": ["The least direct gap is taken within one spin.", "Excitations within a partly filled d shell can absorb light far below this gap.", "Coordinates of k are in the reciprocal axes of the conventional cell.", "The remaining notes are on the crystal's structure and ground state.", "r²SCAN+rVV10 can choose the wrong magnetic order, or give one to a crystal that really has none."], "caution": "The crystal's structure or ground state is in some doubt; see the notes after the results.", "structure": {"cell": {"a": 7.985, "b": 8.918, "c": 8.279, "alpha": 105.8, "beta": 105.05, "gamma": 116.96}, "sites": [["Ni", "1a", 0, 0, 0], ["C", "2i", 0.0915, 0.3723, 0.3148], ["C", "2i", 0.1036, 0.9134, 0.3378], ["C", "2i", 0.1125, 0.7157, 0.8555], ["C", "2i", 0.2746, 0.4181, 0.2718], ["C", "2i", 0.3287, 0.923, 0.5841], ["C", "2i", 0.3944, 0.5035, 0.8132], ["C", "2i", 0.3833, 0.3568, 0.6864], ["C", "2i", 0.4265, 0.3162, 0.1059], ["C", "2i", 0.4497, 0.6033, 0.3565], ["O", "2i", 0.1913, 0.9065, 0.9693], ["N", "2i", 0.0375, 0.9649, 0.2381], ["N", "2i", 0.1507, 0.8392, 0.4398], ["N", "2i", 0.2643, 0.2765, 0.1472], ["N", "2i", 0.4811, 0.9803, 0.7152], ["H", "2i", 0.0665, 0.2743, 0.3759], ["H", "2i", 0.1266, 0.5018, 0.4187], ["H", "2i", 0.0892, 0.6362, 0.9376], ["H", "2i", 0.2283, 0.7145, 0.8088], ["H", "2i", 0.2466, 0.2138, 0.6231], ["H", "2i", 0.2686, 0.4782, 0.8527], ["H", "2i", 0.3089, 0.9528, 0.0898], ["H", "2i", 0.4539, 0.7142, 0.4567], ["H", "2i", 0.4076, 0.1978, 0.0015]], "relaxed_in": "r²SCAN+rVV10", "starting_structure": "a measured one from the Crystallography Open Database"}, "values": {"band_gap_eV": 4.36, "gap_type": "indirect", "valence_top_at": "zone-boundary point k = (0, 0.5, 0)", "conduction_bottom_at": "zone-boundary point k = (−0.5, 0.5, 0.5)", "least_direct_gap_eV": 4.5, "least_direct_gap_at": "zone-boundary point k = (−0.5, 0.5, 0.5)"}, "ground_state": {"method": "r²SCAN+rVV10", "program": "dft", "energy_above_hull_meV_per_atom": 233, "band_gap_eV": 2.96, "magnetic_order": "ferromagnetic", "kind_of_order_is_decided_in_this_method": false}, "notes_on_the_results": {"notes": ["Both edges belong to the majority spin.", "The remaining notes are on the crystal's structure and ground state.", "Its volume ends 8% smaller and its cell's c ends 7% shorter than in the measured structure from which it began. The calculation leaves out thermal and zero-point expansion.", "The magnetic order is undecided, since the lowest states are too close to rank with confidence. The spins lie 8.0 Å or more apart and hardly couple, so they would be paramagnetic at all but the lowest temperatures."]}, "run_times": {"this_property": ["HSE06 single point with band energies (47 atoms, 3×3×3 k-mesh, bands at 8 k-points, spin-polarised): 1.7 min on 32 vCPUs (Intel Xeon)."]}}